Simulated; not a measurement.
{"series": "The resistance of the (11-20) twin boundary in WC type conductors", "what_changes": "the conductor, and with it any crystal structure and the boundary's lowest form, such as which element lies on its plane", "about": "These values are gathered from the members' own records, and the series may have further members that aren't given here. A pair of members is compared in the methods that have both. The methods disagree on it if two put it in opposite orders, each by more than any stated margin, and it's otherwise too close to tell if one is within that margin. Signs are counted likewise. A percentage is null where the mean size is within the margin. Agreement between methods doesn't show that they're right.", "quantities": [{"quantity": "the specific resistance at 300 K, in fΩ m²", "methods_and_checks": [{"for": ["MoP (WC type)"], "about": "Landauer transmission from plane-wave DFT, in r²SCAN, PBEsol and LAK (the meta-GGA of Lebeda, Aschebrock and Kümmel), across one flat, ordered boundary that r²SCAN relaxed from potentials' proposals. The resistance leaves out the perfect crystals' ballistic one. We found no usable measurement of the resistance of a boundary or fault in such a compound. On elemental metals' clean boundaries this method missed its lab check, as in earlier studies, since real polycrystals resisted up to several times as much."}, {"for": ["TaN (WC type)", "WC (WC type)"], "about": "Landauer transmission from plane-wave DFT, in r²SCAN, PBEsol, LAK (the meta-GGA of Lebeda, Aschebrock and Kümmel) and PBEsol+SOC (with spin–orbit coupling), across one flat, ordered boundary that r²SCAN relaxed from potentials' proposals. The resistance leaves out the perfect crystals' ballistic one. We found no usable measurement of the resistance of a boundary or fault in such a compound. On elemental metals' clean boundaries this method missed its lab check, as in earlier studies, since real polycrystals resisted up to several times as much."}], "members": [{"member": "MoP (WC type)", "r²SCAN": 6.47, "PBEsol": 5.82, "LAK": 7.21}, {"member": "TaN (WC type)", "note": "In r²SCAN, PBEsol, LAK and PBEsol+SOC: a crystal has few channels. In PBEsol+SOC: the program warned of cutoff below recommended.", "r²SCAN": 228.0, "PBEsol": 111.0, "LAK": 312.0, "PBEsol+SOC": 321.0}, {"member": "WC (WC type)", "r²SCAN": 12.9, "PBEsol": 12.8, "LAK": 12.4, "PBEsol+SOC": 17.3}], "agreement": {"margin": 0.02, "all methods": {"on_each_member's_sign": {"agree": 3, "disagree": 0}, "on_each_pair's_order": {"agree": 3, "disagree": 0}}, "PBEsol against r²SCAN": {"on_each_member's_sign": {"agree": 3, "disagree": 0}, "on_each_pair's_order": {"agree": 3, "disagree": 0}, "mean_difference": -39.2, "mean_absolute_difference_as_percent_of_the_mean_size": 47.6, "mean_absolute_difference_in_changes_between_members_as_percent_of_their_mean_size": 52.8}, "LAK against r²SCAN": {"on_each_member's_sign": {"agree": 3, "disagree": 0}, "on_each_pair's_order": {"agree": 3, "disagree": 0}, "mean_difference": 28.1, "mean_absolute_difference_as_percent_of_the_mean_size": 34.5, "mean_absolute_difference_in_changes_between_members_as_percent_of_their_mean_size": 38.1}, "PBEsol+SOC against r²SCAN": {"on_each_member's_sign": {"agree": 2, "disagree": 0}, "on_each_pair's_order": {"agree": 1, "disagree": 0}, "mean_difference": 48.7, "mean_absolute_difference_as_percent_of_the_mean_size": 40.4, "mean_absolute_difference_in_changes_between_members_as_percent_of_their_mean_size": 41.2}}}]}